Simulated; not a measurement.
{"formula": "Tm2O2(CN2)", "space_group": "P-3m1", "property": "orbital make-up of the electronic states", "method": {"name": "r²SCAN, with Löwdin's projections of the states", "program": "our DFT code", "known_error": "In our tests on 61 crystals, our DFT code and VASP agreed within 0.05 eV on a centre and 1 point on a share nine times in ten, but another choice of orbitals often changes a share by 10 to 60% of itself, and typically moves a centre by 0.1 eV, or by 0.3 for an early metal's d and 0.7 for a metal's p."}, "notes": ["Our DFT code projects the states on free atoms' orbitals, made orthogonal by Löwdin's method, and our own script averages over energy, so counts and shares are approximate.", "A shell's centre is the mean energy of the middle 80% of its filled states, over all its element's atoms, and its marks are the means around their 10% and 90% points. Its count includes its share of the bonds, so a formally empty shell has one too.", "What a shell has below the lowest energy that is counted, as in the 2s bands of N, O and F, is left out, so its count can be short.", "Energies are from the valence-band top, and states are counted down to −12 eV. A shell may have gaps between its marks, so its centre is a mean and needn't be a level. Weight in a distant band can pull a mark far out, and the centre too.", "The shares of the highest filled and the lowest empty state are means over any states that are degenerate with them. Those within 0.3 eV can differ, since a flatter band nearby can outweigh that state.", "The d shell of Tm is wide enough to take in part of the neighbours' states, so its weight in the filled states can be too high.", "The remaining notes are on the crystal's structure and ground state.", "Tm is calculated as trivalent, with its 4f electrons held in the core, so their moment and levels are left out. Its PAW file is pslibrary's, regenerated with an added f projector that was set by agreement with VASP.", "The gap in r²SCAN is usually too narrow, but the 4f levels that are left out, above all Pr's and Tb's, can really lie inside a wide gap, and make the real one narrower still."], "caution": "Some of these results are doubtful; see the notes after them.", "values": {"filled_shells": {"Tm 5d": {"electrons_per_atom": 1.2, "centre_eV": -3.06, "lower_mark_eV": -5.5, "upper_mark_eV": -1.1}, "C 2p": {"electrons_per_atom": 1.9, "centre_eV": -4.6, "lower_mark_eV": -5.2, "upper_mark_eV": -3.6}, "O 2p": {"electrons_per_atom": 4.9, "centre_eV": -2.24, "lower_mark_eV": -3.5, "upper_mark_eV": -0.9}, "N 2p": {"electrons_per_atom": 3.9, "centre_eV": -3.01, "lower_mark_eV": -5.8, "upper_mark_eV": -0.3}}, "shares_within_0.3_eV_of_the_valence_band_top_percent": {"N 2p": 76, "O 2p": 19, "Tm 5d": 3, "the rest": 2}, "shares_within_0.3_eV_of_the_conduction_band_bottom_percent": {"Tm 5d": 31, "O 2p": 4, "the rest": 64}, "shares_of_the_highest_filled_state_percent": {"N 2p": 83, "O 2p": 14, "Tm 5d": 1, "the rest": 2}, "shares_of_the_lowest_empty_state_percent": {"Tm 5d": 26, "O 2p": 4, "the rest": 70}}, "structure": {"cell": {"a": 3.628, "c": 8.085}, "sites": [["Tm", "2d", "1/3", "2/3", 0.3242], ["C", "1a", 0, 0, 0], ["O", "2d", "1/3", "2/3", 0.6024], ["N", "2c", 0, 0, 0.1517]], "relaxed_in": "r²SCAN", "starting_structure": "a calculated one from the Materials Project"}, "ground_state": {"method": "r²SCAN", "program": "our DFT code", "energy_above_hull_meV_per_atom": 0, "magnetic_order_without_4f_moments": "none"}, "notes_on_the_results": {"notes": ["The rest of the states lies in shells that aren't named, such as most elements' outer s, or in no orbital, as between the atoms. At the conduction-band bottom it is so large that the named shells are a poor description. Most metals' empty p shells aren't projected on, so their neighbours' counts and shares take in part of that weight.", "The remaining notes are on the crystal's structure and ground state.", "An estimate puts this formula's other structure higher. It rests on a stored DFT result in VASP's r²SCAN, shifted by a fit to the scale of our DFT code's r²SCAN. Only the shift depends on a structure that a learned potential relaxed."]}, "run_times": {"this_property": ["Our DFT code, r²SCAN single point with density of states (7 atoms, 192 k-points, 2,268-point k-mesh for the density of states): 15 s on 4 vCPUs (AMD EPYC)."]}}